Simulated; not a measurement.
{"formula": "Ag2Ta4O11", "space_group": "R-3c", "property": "point defect", "of": {"defect": "Ni on Ta's site", "site": ["Ta", "6b", 0, 0, 0]}, "method": {"name": "r²SCAN supercell at one k-point, searched from several starting structures in PBEsol, corrected for its size, and set against HSE06's band edges", "program": "VASP 6.6.1, with our DFT code for the band edges and the permittivity, and pydefect 0.10.1 for the correction", "known_error": "Twenty-nine levels of Ti to Cu, nearly all in tetrahedral semiconductors, were 0.2 eV from measured ones on average, but both in gaps of over 3.5 eV were 0.8 too high; formation energies were 0.5 eV off for Schottky and Frenkel pairs, nearly all in halides, and a like calculation of neutral oxygen vacancies was 0.8 eV off."}, "notes": ["The remaining notes are on the crystal's structure and ground state.", "r²SCAN puts Cu's and Ag's filled d levels too high, so such a compound's gap is typically 0.8 to 1.5 eV too narrow, and can close."], "caution": "Some of these results are doubtful; see the notes after them.", "structure": {"cell": {"a": 6.213, "c": 36.957}, "sites": [["Ag", "12c", 0, 0, 0.1707], ["Ta", "6b", 0, 0, 0], ["Ta", "18e", 0.3635, 0, 0.25], ["O", "12c", 0, 0, 0.0932], ["O", "18e", 0.752, 0, 0.25], ["O", "36f", 0.0347, 0.2768, 0.531]], "relaxed_in": "r²SCAN", "starting_structure": "a calculated one from the Materials Project"}, "values": {"host_band_gap_eV": 4.13, "stable_charges": [1, 0, -1, -2, -3], "transition_levels": [{"charges": "+1/0", "above_valence_band_eV": 0.79, "below_conduction_band_eV": 3.34}, {"charges": "0/-1", "above_valence_band_eV": 0.93, "below_conduction_band_eV": 3.2}, {"charges": "-1/-2", "above_valence_band_eV": 1.44, "below_conduction_band_eV": 2.69}, {"charges": "-2/-3", "above_valence_band_eV": 1.53, "below_conduction_band_eV": 2.6}], "formation_energy_with_fermi_level_at_valence_band_top_eV": {"+1": 2.24, "0": 3.03, "-1": 3.96, "-2": 5.4, "-3": 6.93}, "formation_energy_with_fermi_level_in_mid_gap_eV": 0.73, "growth_for_these_energies": {"chemical_potentials_from_elements_at_0_K_eV": {"Ni": -1.71, "Ta": -8.55}, "in_equilibrium_with": ["elemental Ag", "solid Ta₂O₅ (structure by analogy)", "solid NiTa₂O₆ from the Materials Project"]}, "unpaired_electrons": {"+1": 0, "0": 1, "-1": 0, "-2": 1, "-3": 2}, "capture_of_a_carrier": {"charge_before": -2, "captures": "electron", "zero_phonon_line_eV": 2.6, "relaxation_energy_eV": 0.95, "mean_phonon_energy_meV": 76, "huang_rhys_factor": 12.6, "classical_barrier_to_nonradiative_capture_eV": 0.71, "emission_peak_if_radiative_eV": 1.65, "emission_width_at_300_K_eV": 0.67}}, "ground_state": {"method": "r²SCAN", "program": "our DFT code", "energy_above_hull_meV_per_atom": 0, "magnetic_order": "none"}, "notes_on_the_results": {"notes": ["Charges from +1 to −4 were calculated, in a supercell of 102 atoms whose images lie 10.8 Å apart. There, at one mean-value k-point, away from Γ, VASP relaxed 25 defect structures with PBEsol, and then, with r²SCAN, the best at each charge that the defect held. A relaxation stops, often at its first step in the second functional, once it is predicted to gain under 4 meV more in the first or 8 meV in the second, and that gain is counted. One that runs out of steps may have up to 50 meV left. The size correction (after Kumagai and Oba) uses a static permittivity of 59 to 107 by axis. Of two sites it is on the one that is lowest at a charge of −3, by 0.04 eV in PBEsol. Its other charges were started only there, and on another site its levels may differ.", "Aligned by the mean electrostatic potential, HSE06's valence-band top lies 0.83 eV below r²SCAN's, and its conduction-band bottom 0.47 eV above r²SCAN's, whose gap is 2.83 eV with the supercell's settings. These values leave out spin–orbit coupling, which narrows the ground state's gap by 0.04 eV. Unless it is said below, a deep level stays put while those edges move, so its depth changes by that edge's shift.", "At a charge of −3, with two unpaired electrons and 84% of the atoms' spin on one Ni, it has 6 O at 2.05 Å, where Ta had 6 O at 1.99 Å. At a charge of −2, with one unpaired electron and 75% of the atoms' spin on one Ni, it has 6 O at 1.90 to 2.08 Å, where Ta had 6 O at 1.99 Å. At a charge of −1, it has 6 O at 1.90 Å, where Ta had 6 O at 1.99 Å. At a charge of 0, with one unpaired electron, it has 6 O at 1.90 Å, where Ta had 6 O at 1.99 Å. At a charge of +1, it has 6 O at 1.90 Å, where Ta had 6 O at 1.99 Å.", "By these energies the crystal can't form from O₂ at 1000 K and 1 bar (−1.10 eV for O), so the growth that needs the least of that gas is taken, whether or not it is the best.", "At a charge of −2 the defect can capture an electron from the conduction-band bottom, which frees 2.60 eV. The atoms then move, by 2.5 amu^½ Å in mass-weighted distance, and give 0.95 eV to phonons, so the emission peaks at 1.65 eV. Of that relaxation, 0.26 eV is the correction for the cell's size, mostly for the ions' polarisation beyond it. The motion and its forces are only those within the cell. By the forces that set off that motion, the phonons' mean energy is 76 meV, and so the Huang–Rhys factor is 13. That makes the band 0.63 eV wide at half its height in the cold, and 0.67 eV at 300 K. The two states' parabolas cross 0.71 eV up, which is the classical barrier to capture without light. Any error in HSE06's gap passes into these energies. Stiff modes rule the phonons' mean energy, so the Huang–Rhys factor is a lower bound. This isn't the light of a transition within Ni's own d or f shells, which wasn't calculated. In our tests in GaN, this method's emission peaks were 0.15 to 0.9 eV too low.", "Where Ni has a partly filled d or f shell, its levels are less sure, since r²SCAN misplaces such a shell. Not every starting structure settled in the search for a distortion that traps a hole at a charge of −1, so a lower state at a charge of 0 may have been missed.", "These further numbers aren't settled. At a charge of 0 the search for a trapped hole found one that is bound by 0.75 eV, but its level reached the gap's other edge, where this method can't follow it. The distortion that traps the hole costs 0.81 eV, so that its light would peak at 2.57 eV.", "With the Fermi level less than 1.82 eV below the conduction-band bottom its energy is below zero, so it would form until it had pushed the Fermi level back.", "The level (+1/0) lies inside r²SCAN's own valence band, and would leave the gap if it moved with that edge to HSE06's. By this method, the last hole at a charge of +1 is bound hardly more deeply, if at all, than one that traps itself in the perfect crystal, which gains 0.73 eV with its self-interaction avoided. So it may belong or pass to the host, and that charge may not be stable. The charges 0 and −2 are stable by 0.07 eV at most, which is within this method's error, so they may not all be stable. Only the nearest neighbours are listed, so longer bonds may be left out. In such a compound of Ta, HSE06's gap may be too wide as well as too narrow, and the levels' depths err with it. The edges' error also passes into the formation energies of charged states, and of those with a shallow or localised carrier."]}, "run_times": {"this_property": ["Our DFT code, r²SCAN single point (34 atoms, 32 k-points): 22 s on 4 vCPUs (Intel Xeon Platinum 8259CL).", "Our DFT code, HSE06 single point with band energies (34 atoms, 32 k-points, bands at 2 k-points): 96 s on 16 vCPUs (AMD EPYC).", "Our DFT code, r²SCAN single point with band energies (34 atoms, 50 k-points, bands at 4 k-points): 31 s on 4 vCPUs (Intel Xeon Platinum 8124M).", "Our DFT code, r²SCAN DFPT Γ-point phonons, permittivity and Born charges with their ground state (34 atoms, 49 k-points, further k-points of its own for the field's response): 2.8 min on 16 vCPUs (AMD EPYC).", "pydefect, finite-size charge corrections, 40 runs: 2 to 4 s each on 4 vCPUs, summing to 98 s.", "Its runs, timed or not, include those on the perfect crystal, and any on an element, but not those behind its hull of competing phases."]}}